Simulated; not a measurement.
{"material": "P6/mmm YSi₂(10-10) on P-62m TaN(11-20)", "family": "joints between two conductors", "design": {"substrate": "TaN", "film": "YSi2 P6/mmm", "fit": 1}, "method": "One abrupt interface between two stoichiometric slabs in vacuum, at 0 K, with the film strained to the substrate. Indices are on the axes of each space group's standard setting. Each crystal was relaxed beforehand in r²SCAN+rVV10 in VASP. The learned potential PET-MAD ranked its faces and endings, and with D3 chose the arrangement, and but for magnetic metals and some other magnets set the film's thinning and inner displacements and each slab's far face, which DFT holds as they are. r²SCAN+rVV10 in our DFT code (PAW, 480 eV, dipole correction) relaxed up to 6 Å on each side of the interface, and the same atoms of each slab alone, for up to three pairs of endings. The values are those of the pair with the highest work of separation less the cost of its two cuts, which is the potential's less what the bare slabs gain in DFT. That pair's bare substrate is then looked up in a table, made once beforehand, of the slabs that this library's calculations relaxed for the same cut of that face. The lowest in the same cell and on the same k-mesh is taken, unless one on another mesh, or in a smaller cell that tiles this one, is clearly lower. Any with more paired anions is passed over. The table's slab is run as it stands, in this cell and on this k-mesh, and here it's 0.43 J/m² lower than the search's own. So the work of separation, the substrate's bare levels and the contact potential are that slab's. The bare film is the search's own, and may not be its lowest.", "check_against_measurements": {"summary": "The works were compared with published values for 30 pairs. The 6 pairs of solid elements, whose values rest on estimated surface energies, were 0.27 J/m² off (root mean square), but the 24 of a metal on a carbide, nitride or boride, mostly measured as liquid drops and then raised by 28% (the median by which the solid metals' calculated surface energies exceed their liquids' measured surface tensions), were 1.3 J/m² too high on average, and their differences hardly beat predicting none (1.15 against 1.26 J/m²). The work functions of 41 faces, nearly all of elements, were 0.31 eV off, and 0.11 eV too low on average. Works between other compounds, and the distance, are unchecked. About a fifth of the library was added after this comparison: most of its magnets, ordered alloys and semimetals, every crystal of over 24 atoms, and those with Pr, Nd or a noble gas.", "properties": {"work of separation": {"bar": "missed, with an error in a change of 1.18 J/m², against a bar of 0.45 and 1.44 for predicting no change", "least_change_taken_as_resolved": "1.45 J/m²"}, "contact potential": {"bar": "missed, with an error in a change of 0.41 eV, against a bar of 0.30 and 0.82 for predicting no change", "least_change_taken_as_resolved": "0.45 eV"}}}, "warnings": ["Nothing tests how far the two crystals would react in time, or whether this interface could be grown. Other faces, endings or oxygen contents can give very different values."], "caution": "Some of these results are doubtful; see the notes after them.", "substrate": {"formula": "TaN", "space_group": "P-62m", "lattice_lengths_A": [5.193, 5.193, 2.905], "face": "(11-20)", "cells_in_the_ending": 1, "outer_planes_before_relaxing": "N₂, N at 0.5 Å, Ta₃ at 1.0 Å, N₂ at 2.6 Å", "on_the_relaxed_bare_face": "each element's outermost atom lies at a depth of 0.0 Å for N and 0.6 Å for Ta", "bare_work_function_eV": 5.08}, "film": {"formula": "YSi2", "space_group": "P6/mmm", "lattice_lengths_A": [4.067, 4.067, 3.975], "face": "(10-10)", "cells_in_the_ending": 1, "outer_planes_before_relaxing": "Si, Y at 1.2 Å, Si at 2.3 Å", "on_the_relaxed_bare_face": "each element's outermost atom lies at a depth of 0.0 Å for Si and 1.1 Å for Y", "note": "The lattice lengths are the unstrained crystal's, and the bare levels the strained film's.", "bare_work_function_eV": 4.53}, "fit": "5 cells of YSi₂(10-10) on 3 of TaN(11-20), with [1-21-6] along [0001], in 78.4 Å² and 150 atoms; the film is strained by −0.3% and −2.8% in the plane and +2.0% along its normal", "values": {"work_of_separation_J_per_m2": 1.54, "shortest_distance_across_A": 1.79, "contact_potential_eV": -0.55}, "standard_errors": {}, "definitions": {"work_of_separation_J_per_m2": "The energy to part the interface into two relaxed slabs, with the film still strained.", "shortest_distance_across_A": "The shortest distance between an atom of the substrate and one of the film.", "contact_potential_eV": "The film's work function less the substrate's, on the bare faces that join."}, "search": ["the learned potential PET-MAD, with D3's dispersion, relaxed 32 placings, and has a work of separation of 2.02 J/m² for this one, against its own bare slabs", "TaN ends, before relaxing and in one cell of its face, in N₂, N at 0.5 Å, Ta₃ at 1.0 Å, N₂ at 2.6 Å", "YSi₂ ends, before relaxing and in one cell of its face, in Si, Y at 1.2 Å, Si at 2.3 Å"], "other_endings": [], "bonding": "shortest distance across 1.79 Å (Si–N, the film's atom first); contacts within 1.17 times their covalent radii and 0.7 Å of both atoms' shortest: Si–N 7.7 per nm² at 1.79–1.84 Å, Y–N 3.8 per nm² at 2.32–2.58 Å, Si–Ta 2.6 per nm² at 2.90–2.91 Å", "structure": {"cell_A": [[8.715, 0.0, 0.0], [0.0, 8.994, 0.0], [0.0, 0.0, 40.32]], "symbols": "Ta Ta Ta N N N Ta Ta Ta N N N Ta Ta Ta N N N Ta Ta Ta N N N Ta Ta Ta N N N Ta Ta Ta N N N Ta Ta Ta N N N Ta Ta Ta N N N Ta Ta Ta N N N Ta Ta Ta N N N Ta Ta Ta N N N Ta Ta Ta N N N Ta Ta Ta N N N Ta Ta Ta N N N Ta Ta Ta N N N Si Y Si Si Y Si Si Y Si Si Y Si Si Y Si Si Y Si Si Y Si Si Y Si Si Y Si Si Y Si Si Y Si Si Y Si Si Y Si Si Y Si Si Y Si Si Y Si Si Y Si Si Y Si Si Y Si Si Y Si", "substrate_atoms": 90, "positions_from_the_learned_potential_A": [[0.0, 0.01, 7.24], [1.45, 6.02, 7.59], [1.45, 3.0, 7.6], [0.0, 4.51, 7.5], [8.71, 7.41, 8.43], [0.0, 1.61, 8.44], [8.71, 4.5, 9.87], [1.46, 1.49, 10.04], [1.45, 7.51, 10.04], [0.0, 0.0, 10.6], [0.0, 2.79, 10.98], [0.0, 6.21, 10.98], [0.0, 0.0, 12.6], [1.45, 6.0, 12.6], [1.45, 3.0, 12.6], [0.0, 4.5, 13.15], [0.0, 7.23, 13.62], [0.0, 1.77, 13.62], [8.71, 4.49, 15.19], [1.45, 1.49, 15.2], [1.45, 7.5, 15.21], [8.71, 8.99, 15.84], [0.0, 2.73, 16.18], [8.71, 6.25, 16.19], [8.71, 8.98, 17.9], [1.47, 5.91, 17.7], [1.47, 2.98, 17.77], [8.67, 4.43, 18.31], [0.07, 7.06, 18.84], [0.04, 1.81, 18.69], [2.91, 0.01, 7.24], [4.36, 6.02, 7.59], [4.36, 3.0, 7.6], [2.91, 4.51, 7.5], [2.9, 7.41, 8.43], [2.91, 1.61, 8.44], [2.9, 4.5, 9.87], [4.36, 1.49, 10.04], [4.36, 7.51, 10.04], [2.91, 0.0, 10.6], [2.91, 2.79, 10.98], [2.91, 6.21, 10.98], [2.9, 0.0, 12.6], [4.36, 6.0, 12.6], [4.36, 3.0, 12.6], [2.9, 4.5, 13.15], [2.9, 7.23, 13.62], [2.9, 1.77, 13.62], [2.91, 4.49, 15.18], [4.36, 1.48, 15.21], [4.36, 7.5, 15.2], [2.9, 8.99, 15.84], [2.9, 2.73, 16.19], [2.91, 6.25, 16.18], [2.91, 8.98, 17.89], [4.33, 6.0, 17.77], [4.34, 3.07, 17.7], [2.9, 4.49, 18.4], [2.88, 7.13, 18.88], [2.93, 1.85, 18.87], [5.81, 0.01, 7.24], [7.26, 6.02, 7.59], [7.26, 3.0, 7.6], [5.81, 4.51, 7.5], [5.81, 7.41, 8.43], [5.81, 1.61, 8.44], [5.81, 4.5, 9.87], [7.26, 1.49, 10.04], [7.26, 7.51, 10.04], [5.81, 0.0, 10.6], [5.81, 2.79, 10.98], [5.81, 6.21, 10.98], [5.81, 0.0, 12.6], [7.26, 6.0, 12.6], [7.26, 3.0, 12.6], [5.81, 4.5, 13.15], [5.81, 7.23, 13.62], [5.81, 1.77, 13.62], [5.81, 4.49, 15.19], [7.26, 1.49, 15.21], [7.26, 7.5, 15.21], [5.81, 8.99, 15.84], [5.81, 2.73, 16.19], [5.81, 6.25, 16.17], [5.81, 8.99, 17.9], [7.27, 6.05, 17.78], [7.25, 2.93, 17.78], [5.85, 4.55, 18.31], [5.77, 7.17, 18.68], [5.73, 1.92, 18.85], [1.17, 5.38, 33.08], [2.05, 2.69, 31.98], [8.14, 1.79, 30.79], [0.31, 3.59, 29.56], [1.18, 0.89, 28.35], [0.3, 3.59, 27.23], [1.18, 5.39, 26.01], [2.06, 2.69, 24.94], [8.29, 1.8, 23.7], [0.38, 3.65, 22.49], [1.11, 1.4, 20.72], [0.04, 4.09, 20.11], [2.92, 8.98, 33.08], [3.79, 6.29, 31.98], [1.17, 5.39, 30.79], [2.05, 7.18, 29.56], [2.92, 4.49, 28.35], [2.05, 7.19, 27.23], [2.92, 8.99, 26.01], [3.78, 6.3, 24.95], [1.28, 5.49, 23.61], [2.04, 7.25, 22.09], [2.9, 4.5, 20.75], [1.44, 7.71, 19.79], [4.66, 3.58, 33.08], [5.53, 0.89, 31.98], [2.92, 8.99, 30.79], [3.79, 1.79, 29.56], [4.66, 8.09, 28.35], [3.79, 1.79, 27.23], [4.66, 3.59, 26.01], [5.5, 0.91, 24.86], [2.92, 8.99, 23.47], [3.77, 1.75, 22.09], [4.7, 7.58, 20.72], [4.37, 1.26, 19.79], [6.4, 7.18, 33.08], [7.28, 4.49, 31.98], [4.66, 3.59, 30.79], [5.54, 5.38, 29.56], [6.4, 2.69, 28.35], [5.53, 5.39, 27.23], [6.41, 7.19, 26.01], [7.28, 4.49, 24.84], [4.57, 3.49, 23.61], [5.44, 5.34, 22.48], [6.51, 2.61, 21.53], [5.77, 4.88, 20.11], [8.15, 1.78, 33.08], [0.3, 8.08, 31.98], [6.4, 7.19, 30.79], [7.28, 8.98, 29.56], [8.15, 6.29, 28.35], [7.28, 8.99, 27.23], [8.15, 1.79, 26.01], [0.34, 8.07, 24.85], [6.26, 7.18, 23.7], [7.27, 8.99, 22.6], [8.03, 6.37, 21.53], [7.26, 8.98, 20.35]], "relaxed_positions_A": [[0.0, 0.01, 7.24], [1.45, 6.02, 7.59], [1.45, 3.0, 7.6], [0.0, 4.51, 7.5], [8.71, 7.41, 8.43], [0.0, 1.61, 8.44], [8.71, 4.5, 9.87], [1.46, 1.49, 10.04], [1.45, 7.51, 10.04], [0.0, 0.0, 10.6], [0.0, 2.79, 10.98], [0.0, 6.21, 10.98], [0.0, 0.0, 12.6], [1.45, 6.0, 12.6], [1.45, 3.0, 12.6], [0.0, 4.5, 13.15], [0.0, 7.23, 13.62], [0.0, 1.77, 13.62], [8.71, 4.49, 15.19], [1.45, 1.5, 15.2], [1.45, 7.5, 15.2], [8.71, 8.99, 15.78], [0.01, 2.72, 16.18], [8.71, 6.26, 16.2], [8.72, 8.98, 17.84], [1.47, 5.92, 17.72], [1.48, 2.97, 17.79], [8.69, 4.45, 18.32], [0.08, 7.07, 18.83], [0.05, 1.79, 18.66], [2.91, 0.01, 7.24], [4.36, 6.02, 7.59], [4.36, 3.0, 7.6], [2.91, 4.51, 7.5], [2.9, 7.41, 8.43], [2.91, 1.61, 8.44], [2.9, 4.5, 9.87], [4.36, 1.49, 10.04], [4.36, 7.51, 10.04], [2.91, 0.0, 10.6], [2.91, 2.79, 10.98], [2.91, 6.21, 10.98], [2.9, 0.0, 12.6], [4.36, 6.0, 12.6], [4.36, 3.0, 12.6], [2.9, 4.5, 13.15], [2.9, 7.23, 13.62], [2.9, 1.77, 13.62], [2.91, 4.5, 15.18], [4.36, 1.49, 15.2], [4.36, 7.5, 15.2], [2.91, 8.99, 15.78], [2.91, 2.73, 16.2], [2.91, 6.26, 16.2], [2.91, 8.99, 17.82], [4.33, 6.03, 17.79], [4.34, 3.07, 17.72], [2.91, 4.5, 18.42], [2.85, 7.17, 18.87], [2.96, 1.83, 18.87], [5.81, 0.01, 7.24], [7.26, 6.02, 7.59], [7.26, 3.0, 7.6], [5.81, 4.51, 7.5], [5.81, 7.41, 8.43], [5.81, 1.61, 8.44], [5.81, 4.5, 9.87], [7.26, 1.49, 10.04], [7.26, 7.51, 10.04], [5.81, 0.0, 10.6], [5.81, 2.79, 10.98], [5.81, 6.21, 10.98], [5.81, 0.0, 12.6], [7.26, 6.0, 12.6], [7.26, 3.0, 12.6], [5.81, 4.5, 13.15], [5.81, 7.23, 13.62], [5.81, 1.77, 13.62], [5.82, 4.5, 15.19], [7.26, 1.49, 15.19], [7.26, 7.5, 15.19], [5.81, 9.0, 15.78], [5.82, 2.74, 16.2], [5.8, 6.27, 16.18], [5.8, 9.01, 17.84], [7.26, 6.06, 17.79], [7.26, 2.94, 17.79], [5.84, 4.54, 18.32], [5.76, 7.21, 18.66], [5.73, 1.92, 18.84], [1.16, 5.39, 33.12], [2.03, 2.69, 32.03], [8.13, 1.8, 30.84], [0.29, 3.59, 29.6], [1.16, 0.9, 28.39], [0.29, 3.59, 27.28], [1.16, 5.39, 26.06], [2.03, 2.72, 24.99], [8.26, 1.83, 23.73], [0.37, 3.68, 22.55], [1.1, 1.42, 20.7], [0.08, 4.08, 20.12], [2.9, 8.98, 33.12], [3.78, 6.29, 32.03], [1.16, 5.39, 30.84], [2.04, 7.19, 29.6], [2.91, 4.49, 28.39], [2.03, 7.19, 27.28], [2.91, 8.99, 26.06], [3.78, 6.27, 24.99], [1.26, 5.53, 23.68], [2.07, 7.24, 22.15], [2.91, 4.5, 21.0], [1.42, 7.75, 19.83], [4.65, 3.59, 33.12], [5.52, 0.89, 32.03], [2.9, 8.99, 30.84], [3.78, 1.79, 29.6], [4.65, 8.09, 28.39], [3.78, 1.8, 27.28], [4.65, 3.59, 26.06], [5.49, 0.88, 24.89], [2.91, 8.99, 23.58], [3.74, 1.75, 22.15], [4.71, 7.57, 20.7], [4.4, 1.25, 19.83], [6.39, 7.19, 33.12], [7.26, 4.49, 32.03], [4.64, 3.59, 30.84], [5.52, 5.39, 29.6], [6.39, 2.7, 28.39], [5.52, 5.39, 27.28], [6.39, 7.19, 26.06], [7.26, 4.49, 24.94], [4.55, 3.46, 23.68], [5.45, 5.31, 22.55], [6.48, 2.64, 21.56], [5.73, 4.91, 20.12], [8.13, 1.79, 33.12], [0.29, 8.09, 32.03], [6.39, 7.19, 30.84], [7.27, 8.99, 29.6], [8.13, 6.29, 28.39], [7.26, 8.99, 27.28], [8.14, 1.8, 26.06], [0.33, 8.11, 24.89], [6.27, 7.16, 23.73], [7.26, 8.99, 22.62], [8.05, 6.36, 21.56], [7.26, 8.99, 20.35]], "largest_force_eV_per_A": 0.061}, "notes_on_the_results": {"warnings": ["Alone, the slab of TaN has rearranged, moving an atom of Ta by 1.5 Å. Its bare levels are that slab's, and the work is measured against it.", "The method joins the film to the table's slab again only where under 0.5 J/m² of work is left, so this joined cell is the search's own, and may not be the lowest. A lower one would have a higher work, and could have another line-up and dipole.", "The comparison with measurements had each search's own bare slabs and joined cell, so it doesn't test a work that is found this way."]}, "run_times": ["structure search with the learned potential PET-MAD and D3 (150 atoms): 250 s on 16 vCPUs (AMD EPYC).", "r²SCAN+rVV10 relaxation of a slab in our DFT code, 3 runs (60 to 150 atoms): 43 to 304 s each on 16 vCPUs (AMD EPYC, Intel Xeon).", "r²SCAN+rVV10 single point of a slab in our DFT code, 3 runs (60 to 150 atoms): 34 to 214 s each on 16 vCPUs (AMD EPYC).", "r²SCAN+rVV10 single point of the table's slab in our DFT code (90 atoms): 218 s on 16 vCPUs (Intel Xeon)."]}